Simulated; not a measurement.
{"formula": "Cs2NbBr2Cl4", "space_group": "I4/mmm", "property": "effective masses", "method": {"name": "r²SCAN+rVV10 without spin–orbit coupling or phonons, as the bare bands' conductivity masses, averaged over each edge's carriers at 300 K", "program": "The DFT code and BoltzTraP2 26.3.1"}, "notes": ["A carrier's mass is the harmonic mean over directions.", "The distance to the next band is the least at one k-point, among the states within 0.1 eV of the edge.", "The masses are averaged over magnetic domains.", "A density-of-states mass is that of one band with both spins which would hold as many carriers.", "The moments are held in their order, which a real crystal may have lost at 300 K. Another order, even of nearly the same energy, can halve or double a heavy mass.", "Coordinates of k are in the reciprocal axes of the conventional cell.", "The remaining notes are on the crystal's structure and ground state.", "Without a U, the gap in r²SCAN+rVV10 of a compound with moments on an open d shell can be several times too narrow.", "r²SCAN+rVV10 can choose the wrong magnetic order, or give one to a crystal that really has none."], "caution": "Some of these results are doubtful; see the notes after them.", "values": {"electron_mass_mₑ": 3.1, "electron_masses_by_direction_mₑ": {"in the ab plane": 3.2, "along c": 2.9}, "electron_density_of_states_mass_mₑ": 2.4, "effective_density_of_conduction_states_at_300_K_per_cm3": 9.4e+19, "conduction_bottom_at": "Γ", "distance_to_the_next_conduction_band_of_its_spin_eV": 0.01, "distance_to_the_conduction_bottom_of_the_other_spin_eV": 0.44, "hole_mass_mₑ": 2.2, "hole_masses_by_direction_mₑ": {"in the ab plane": 2.4, "along c": 1.9}, "hole_density_of_states_mass_mₑ": 1.3, "effective_density_of_valence_states_at_300_K_per_cm3": 3.8e+19, "valence_top_at": "zone-boundary point k = (0, 0, 1)", "distance_to_the_next_valence_band_of_its_spin_eV": 2.45, "distance_to_the_valence_top_of_the_other_spin_eV": 2.09}, "structure": {"cell": {"a": 7.375, "c": 10.356}, "sites": [["Cs", "4d", 0, 0.5, 0.25], ["Nb", "2a", 0, 0, 0], ["Br", "4e", 0, 0, 0.2511], ["Cl", "8h", 0.2318, 0.2318, 0]], "relaxed_in": "r²SCAN+rVV10", "starting_structure": "a calculated one from the Alexandria database"}, "ground_state": {"method": "r²SCAN+rVV10", "program": "dft", "energy_above_hull_meV_per_atom": 0, "magnetic_order": "ferromagnetic", "kind_of_order_is_decided_in_this_method": false}, "notes_on_the_results": {"notes": ["The gap of these bands, 0.24 eV, is well under HSE06's, 1.35, so their edges may be other states than the real ones, or have other shapes.", "The remaining notes are on the crystal's structure and ground state.", "The magnetic order is undecided, since the lowest states are too close to rank with confidence.", "A distortion to a lower symmetry strains the crystal by up to 0.3% and shifts atoms by up to 0.02 Å, which is averaged out in the structure that is given."], "on_the_method": {"known_error": "We have no test on magnets or on bands as narrow as its electrons', whose masses depend strongly on the functional, and whose real carriers often hop as small polarons."}}, "run_times": {"this_property": ["r²SCAN+rVV10 single point with band energies, 5 runs (9 atoms, 5×5×5 k-mesh, spin-polarised): from 6 s (bands at 38 k-points) to 34 s (bands at 320 k-points) on 16 vCPUs, summing to 96 s.", "BoltzTraP2, band interpolation and Boltzmann transport (9 atoms, 4 bands, 382 irreducible k-points): 7 s on 4 vCPUs (Intel Xeon).", "Together these used 26 vCPU-minutes."]}}